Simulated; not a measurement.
{"formula": "SrY2Ag2Al7", "space_group": "R-3m", "property": "relaxed structure and formation energy", "method": {"name": "r²SCAN", "program": "dft", "known_error": "On alloys and other crystals with few anions or none in our tests, it missed measured formation enthalpies by 0.05 eV per atom and volumes by 1.5% on average. Its competing phases and elements may have used any of our builds. Put on one zero, their energies agreed within 0.13 meV per atom in nine of ten, but about one magnetic run in fifty ended in another state."}, "notes": ["A learned potential took the relaxation's first steps, and DFT finished it. No distortion of lower symmetry was looked for, except any that an order of spins or orbitals brings, so the crystal may be unstable against one.", "The hull is built from a list of measured and predicted phases of these elements, in the same method. Most of those were relaxed by a learned potential and then loosely by DFT, which in a few left the potential's cell as it was.", "In our tests the cohesive energies of 22 transition metals missed by 0.4 eV per atom on average, and a compound carries its elements' errors in proportion.", "The states at the Fermi level are averaged over about 0.1 eV.", "A label such as Al1 counts that element's sites, in the structure's order.", "Our list of phases has no other structure of this formula, so none was compared."], "values": {"formation_energy_eV_per_atom": -0.465, "energy_above_hull_meV_per_atom": 0, "cohesive_energy_eV_per_atom": 3.88, "band_gap_eV": 0.0, "states_at_fermi_level_per_eV_per_atom": 0.41, "unenhanced_sommerfeld_coefficient_mJ_per_K2_per_mol_of_atoms": 0.97, "density_g_per_cm3": 4.61, "volume_Å3_per_atom": 20.09, "magnetic_order": "none", "dimensions_of_bonding": 3, "is_polar": false, "nearest_neighbours_Å": {"Ag–Al": 2.73, "Al–Al": 2.74, "Y–Al": 3.21, "Sr–Ag": 3.24}, "neighbours": {"Sr": "6 Ag at 3.24 Å, 12 Al at 3.59 Å and 2 Y at 3.79 Å", "Y": "12 Al (6 at 3.21, 3 at 3.23 and 3 at 3.30 Å), 3 Y at 3.48 Å and 1 Sr at 3.79 Å", "Ag": "6 Al (3 at 2.73 and 3 at 2.79 Å), 3 Sr at 3.24 Å and 3 Ag at 3.24 Å", "Al1": "6 Al at 2.75 Å and 6 Y at 3.30 Å [icosahedron]", "Al2": "2 Ag at 2.73 and 2.79 Å, 5 Al (2 at 2.74, 1 at 2.75 and 2 at 2.87 Å), 3 Y (2 at 3.21 and 1 at 3.23 Å) and 2 Sr at 3.59 Å [icosahedron]"}, "lowest_mixture_of_other_formulas": [{"formula": "YAl2", "space_group": "Fd-3m", "share_of_atoms": 0.5, "formation_energy_eV_per_atom": -0.581, "structure_is_from": "the Materials Project"}, {"formula": "SrAg2Al3", "space_group": "P6/mmm", "share_of_atoms": 0.5, "formation_energy_eV_per_atom": -0.302, "structure_is_from": "Alexandria"}], "energy_above_that_mixture_meV_per_atom": -24}, "structure": {"cell": {"a": 5.612, "c": 26.52}, "sites": [["Sr", "3a", 0, 0, 0], ["Y", "6c", 0, 0, 0.143], ["Ag", "6c", 0, 0, 0.3358], ["Al", "3b", 0, 0, 0.5], ["Al", "18h", 0.1626, 0.8374, 0.2491]], "relaxed_in": "r²SCAN", "before_relaxation": {"source": "a calculated one from the Open Quantum Materials Database", "space_group": "R-3m", "cell": {"a": 5.623, "c": 26.574}, "sites": [["Sr", "3a", 0, 0, 0], ["Y", "6c", 0, 0, 0.1428], ["Ag", "6c", 0, 0, 0.3358], ["Al", "3b", 0, 0, 0.5], ["Al", "18h", 0.1623, 0.8377, 0.2487]]}}, "notes_on_the_results": {"notes": ["The formation energy is relative to fcc Sr (ferromagnetic in r²SCAN, unlike the real metal; the moments lower that metal by about 8 meV per Sr atom), hcp Y (ferromagnetic in r²SCAN, unlike the real metal; the moments lower that metal by about 40 meV per Y atom), fcc Ag and fcc Al.", "The relaxed crystal is itself among the listed phases, one from OQMD.", "No lower state came from starting with parallel or opposed spins."]}, "run_times": {"relaxation_and_ground_state": ["The learned potential PET-MAD, first guess at the structure, which DFT may not use (12 atoms): 12 s on 4 vCPUs (Intel Xeon).", "r²SCAN single point, 8 runs (12 atoms): from 8 s (196 k-points, light settings) to 27 s (196 k-points, spin-polarised, light settings) on 4 vCPUs (AMD EPYC), summing to 2.1 min.", "r²SCAN single point, 4 runs (24 atoms, spin-polarised, light settings): from 11 s (98 k-points) to 22 s (100 k-points) on 16 vCPUs (AMD EPYC), summing to 65 s.", "r²SCAN relaxation, 2 runs (12 atoms): 8 s (392 k-points, 3 steps) and 9 s (196 k-points, 5 steps) on 16 vCPUs (AMD EPYC).", "r²SCAN single point with band energies (12 atoms, 196 k-points, bands at 98 k-points): 9 s on 16 vCPUs (AMD EPYC).", "Together these used 33 vCPU-minutes."]}}